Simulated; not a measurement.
{"formula": "LaFeSi", "space_group": "P4/nmm", "property": "thermal expansion", "method": {"name": "the quasi-harmonic approximation to first order (Grüneisen's relation), by finite displacements in r²SCAN", "program": "The DFT code for the forces and stresses, with our own scripts for the phonons and their sums", "known_error": "In our test of r²SCAN on 24 metals, mostly elements, the mean coefficient near 300 K was typically 10% from the measured one, and nine in ten were within 27%, while along an axis r²SCAN and PBEsol differed by up to 7 × 10⁻⁶/K in seven metals, and by 17 in a layered one."}, "notes": ["The phonons are frozen waves at 2 special wavevectors, in supercells of up to 48 atoms, with the crystal pulled and pushed by up to 0.8%.", "The modes and the stiffness are kept as at 0 K, so above 300 K a real crystal's coefficient usually rises further than these do.", "The full quasi-harmonic approximation, which lets the crystal soften as it swells, is no surer than the first order. Here the full approximation takes each frequency as a straight line in the strain. In our test on seven cubic crystals, a fifth to a third of its rise over the first-order value came from that simplification.", "The listed modes are at the volume of 0 K, and their Grüneisen parameters are for pressure from all sides. A single mode's is less sure than a group's, above all at a low frequency.", "In a metal the axes are much less sure than their mean.", "Left out are defects, melting and other changes of phase, and any anharmonicity beyond the modes' shift with strain.", "The spins are held in their order of 0 K at every temperature, so the change of volume as that order is lost, as in Invar, is left out too, as is their heat capacity.", "Heat's excitation of an ion's low-lying d or f levels isn't calculated, so where such levels are unequally filled the axes can be far off.", "In our test of r²SCAN on magnetic metals, the mean coefficient was 1% too high for Fe, 18% too high for Co, 19% too low for Ni (against values from memory), and 2.4 times the measured one for Cr, which is near its Néel point.", "A mean coefficient is over the directions, and at one temperature unless a range is named. The bulk moduli are Reuss's bound. Those at 0 and 300 K are the static lattice's at those temperatures' volumes, so they have only the softening that comes from swelling. The modes are grouped by frequency, and their Grüneisen parameters are weighted by heat capacity. Those, the thermal pressures and any compliances are at the volume of 0 K with zero-point motion, and the mean coefficient is the thermal pressure over three times the modulus there.", "Wavevectors q are in the reciprocal axes of the conventional cell.", "The remaining notes are on the crystal's structure and ground state.", "r²SCAN puts the magnetic metals Cr, Fe and Co too low in energy beside many of their compounds, so one that has been made can seem unstable, most of all where that element is among its competing phases.", "r²SCAN can give a metal moments that are too large, or that the real one lacks, and can choose the wrong order."], "caution": "The crystal's structure or ground state is in some doubt; see the notes after the results.", "values": {"mean_linear_expansion_at_300_K_1e-6_per_K": 10.8, "expansion_by_axis_at_300_K_1e-6_per_K": {"a": 9.7, "b": 9.7, "c": 13.0}, "thermal_pressure_by_axis_at_300_K_MPa_per_K": {"a": 2.1, "b": 2.1, "c": 1.8}, "compliances_at_0_K_per_TPa": {"S11 + S12": 10.1, "S13": -6.42, "S33": 22.2}, "mean_linear_expansion_by_temperature_1e-6_per_K": {"100 K": 7.2, "200 K": 9.9, "300 K": 10.8, "400 K": 11.2, "500 K": 11.4, "700 K": 11.6, "1000 K": 11.8, "1300 K": 12.0}, "mean_linear_expansion_from_300_to_1000_K_1e-6_per_K": 11.5, "fully_quasi_harmonic_expansion_at_300_K_1e-6_per_K": 11.4, "electrons_part_of_expansion_1e-6_per_K": 0.1, "mean_gruneisen_parameter_at_300_K": 1.02, "mean_frequency_by_third_of_the_modes_cm-1": {"lowest": 83, "middle": 154, "highest": 299}, "gruneisen_parameter_by_third_of_the_modes": {"lowest": 1.2, "middle": 0.9, "highest": 1.0}, "part_of_mean_expansion_by_third_of_the_modes_1e-6_per_K": {"lowest": 4.3, "middle": 3.1, "highest": 3.3}, "thermal_pressure_at_300_K_MPa_per_K": 1.9, "zero_point_swelling_percent_of_volume": 0.43, "volume_at_300_K_Å3_per_atom": 20.89, "density_at_300_K_g_per_cm3": 5.9, "static_bulk_modulus_GPa": 61, "bulk_modulus_at_0_K_GPa": 60, "bulk_modulus_at_300_K_GPa": 57, "heat_capacity_at_constant_pressure_at_300_K_J_per_K_mol_atoms": 23.9, "specific_heat_at_300_K_J_per_g_K": 0.322, "electrons_part_of_heat_capacity_J_per_K_mol_atoms": 0.5, "calculated_wavevectors": [{"at": "q = (1/4, 0, 1/4)", "percent_of_zone": 50.0, "modes_as_cm-1_and_gruneisen_parameter": [[43, 2.4], [58, 0.5], [70, 1.3], [91, 0.7], [94, 1.6], [98, 0.9], [101, 1.6], [132, 1.0], [146, 1.1], [151, 0.7], [182, 0.71], [190, 0.83], [237, 1.09], [289, 1.11], [310, 1.02], [313, 1.02], [321, 1.0], [326, 0.97]]}, {"at": "q = (1/2, 1/4, 1/4)", "percent_of_zone": 50.0, "modes_as_cm-1_and_gruneisen_parameter": [[74, 1.1], [88, 1.2], [90, 0.9], [93, 0.9], [99, 1.1], [105, 1.3], [125, 1.3], [137, 0.5], [142, 0.5], [157, 1.0], [184, 0.67], [192, 0.8], [270, 1.16], [274, 1.22], [302, 0.98], [302, 0.94], [322, 0.99], [322, 0.95]]}]}, "structure": {"origin_choice": 2, "cell": {"a": 4.194, "c": 7.048}, "sites": [["La", "2c", 0.25, 0.25, 0.3192], ["Fe", "2a", 0.75, 0.25, 0], ["Si", "2c", 0.25, 0.25, 0.8272]], "relaxed_in": "r²SCAN", "starting_structure": "a calculated one from the Materials Project"}, "ground_state": {"method": "r²SCAN", "program": "dft", "energy_above_hull_meV_per_atom": 62, "magnetic_order": "antiferromagnetic"}, "notes_on_the_results": {"notes": ["As a check, a set that samples the zone more coarsely (2 special wavevectors, in supercells of up to 24 atoms) gives a mean coefficient of 10.4 × 10⁻⁶/K and a mean Grüneisen parameter of 0.98, both at 300 K. Along an axis the two sets' coefficients differ by up to 1.7 × 10⁻⁶/K. Both sets were chosen by the learned potential PET-OMat, which gives −0.6 × 10⁻⁶/K for the mean coefficient at 300 K, on a structure that the potential relaxed and DFT didn't.", "In the coarser set of wavevectors, the Grüneisen parameters of the groups of modes differ by up to 0.10, and their mean frequencies by up to 1%.", "No mode at these wavevectors has a negative Grüneisen parameter.", "In DFT the crystal has no imaginary mode at the wavevectors that were calculated for these numbers, near the volume that zero-point motion gives it. The electrons are smeared by 0.25 eV, which can hide an instability that comes from states near the Fermi level. The crystal is stable throughout the zone in the learned potential PET-OMat, on a structure that the potential relaxed and DFT didn't.", "A separate calculation of its harmonic spectrum, by frozen waves, found no imaginary mode at its own wavevectors.", "The remaining notes are on the crystal's structure and ground state.", "In its magnetic order, a distortion strains the crystal by up to 0.8%, which is averaged out in the structure that is given."]}, "run_times": {"this_property": ["The learned potential PET-OMat, relaxation, and quasi-harmonic phonons in supercells (6-atom unit cell): 71 s on 4 vCPUs (AMD EPYC).", "r²SCAN single point, 112 runs (spin-polarised): from 22 s (12 atoms, 360 k-points) to 4.6 min (48 atoms, 32 k-points) on 16 vCPUs (Intel Xeon), summing to 4.3 h.", "Together these used 70 vCPU-hours."]}}